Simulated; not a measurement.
{"material": "amorphous Si₉₄Ca₆ oxide", "family": "silicate glasses and oxynitrides", "design": {"base": "Si", "second": "Ca", "second_percent": 6, "third": null, "third_percent": 0, "fourth": null, "fourth_percent": 0, "nitrogen": 0}, "nominal_atomic_percent": {"Ca": 2.04, "O": 65.99, "Si": 31.97}, "method": "One cell of this glass, which learned potentials quenched from the melt and DFT then relaxed. One cell's values scatter about the glass's. Springs kept the hot anions from pairing. So fast a quench leaves more disorder than a real glass has, and the composition may really crystallise or unmix. VASP then calculated the cells in r²SCAN+rVV10 at one k-point, without spin. A cell counts as relaxed if no force is over 0.15 eV/Å. A learned potential proposes how the ions follow a strain or a field, and directions in which it slides are pinned. That can leave one cell's modulus a fifth too high. The moduli are Voigt's averages, an upper bound. Neighbours are counted within 1.32 times the cation's usual distance to its three nearest anions, and their means are over the cations. The mean bond length averages each kind of bond's median. The formation energy is from the elements' crystals and molecules, whose runs had their own cutoff and k-meshes, with no correction. The electrons' responses are plain r²SCAN's. The spectrum is of independent electrons on a finer mesh, with the empty bands raised by HSE06's shift. Tauc's line is fitted where α is 30,000 to 200,000 per cm, and no gap is given where it ends well below the cells' lowest transitions. The index is at 633 nm, from ε∞ in a finite field, with that spectrum's dispersion.", "check_against_measurements": {"summary": "Against measurements on dense films and bulk glasses of oxides and oxynitrides, this method's mean error, and its root-mean-square error in a change, were: density 1% low and 5% (45 cases); Young's modulus 18% low and 21% (29 cases); index 1% high and 3% (34 cases); dielectric constant κ 3% low and 37% (76 cases); Tauc gap 13% low and 23% (31 cases, and 1 with no value). Over amorphous materials of all sorts, they were 1% high and 2% for 50 bond lengths, and 1% high and 13% for 53 coordination numbers. No formation energy or thermal conductivity was compared.", "properties": {"density": {"bar": "met", "least_change_taken_as_resolved": "12%"}, "Young's modulus": {"bar": "missed, with an error in a change of 21% (23% among films), against a bar of 11% and 64% for predicting no change", "least_change_taken_as_resolved": "26%"}, "refractive index": {"bar": "missed, with an error in a change of 4.1% among films, against a bar of 3.5% and 19% for predicting no change", "least_change_taken_as_resolved": "7%"}, "dielectric constant κ": {"bar": "missed, with an error in a change of 37% (45% among films), against a bar of 15% and 90% for predicting no change", "least_change_taken_as_resolved": "57%"}, "Tauc gap": {"bar": "missed, with an error in a change of 23%, against a bar of 9% and 39% for predicting no change", "least_change_taken_as_resolved": "26%"}, "mean bond length": {"bar": "missed, with an error in a change of 2.7% among films, against a bar of 2% and 22% for predicting no change", "least_change_taken_as_resolved": "4%"}, "mean coordination number": {"bar": "missed, with an error in a change of 13% (15% among films), against a bar of 10% and 69% for predicting no change", "least_change_taken_as_resolved": "17%"}}}, "atoms_in_the_cell": {"Ca": 2, "O": 66, "Si": 32}, "density_g_per_cm3": 2.364, "youngs_modulus_gpa": 66.804, "mean_coordination": 4.029, "mean_bond_length_angstrom": 1.675, "formation_energy_ev_per_atom": -2.992, "static_dielectric_constant": 4.727, "refractive_index": 1.502, "tauc_gap_ev": 7.106, "bulk_modulus_gpa": 40.779, "shear_modulus_gpa": 27.223, "electronic_dielectric_constant": 2.23, "hse06_gap_between_levels_at_gamma_ev": 6.031, "failures": [], "structure_from_the_learned_potential": {"cubic_cell_side_angstrom": 11.287, "positions_angstrom": {"Ca": [[4.581, 1.045, 2.639], [7.249, 10.152, 8.863]], "O": [[0.831, 7.454, 4.856], [8.623, 10.018, 7.341], [6.28, 8.516, 0.968], [6.719, 3.925, 10.412], [9.961, 5.214, 2.526], [3.895, 4.593, 7.129], [0.392, 1.506, 9.016], [4.489, 9.397, 10.415], [2.565, 4.876, 1.553], [3.432, 7.396, 1.324], [11.228, 0.858, 0.171], [4.215, 10.035, 1.555], [2.525, 2.615, 8.322], [2.995, 2.313, 2.029], [2.837, 5.86, 9.276], [3.643, 0.34, 9.346], [9.956, 5.654, 11.191], [6.546, 1.663, 3.387], [3.425, 0.185, 4.649], [7.048, 6.398, 10.926], [0.431, 3.344, 1.985], [10.347, 9.784, 1.045], [2.153, 9.547, 8.813], [6.925, 4.216, 2.873], [4.914, 5.912, 2.732], [3.15, 2.803, 5.228], [1.671, 1.001, 6.548], [1.618, 2.898, 11.1], [10.995, 10.082, 9.854], [10.318, 9.511, 5.349], [10.306, 3.15, 10.481], [4.79, 9.635, 7.995], [1.68, 9.259, 1.079], [8.63, 7.338, 1.384], [4.708, 5.301, 0.213], [4.295, 9.131, 5.538], [11.215, 7.319, 1.583], [0.792, 7.576, 9.676], [7.324, 2.118, 0.99], [0.333, 5.034, 9.247], [1.661, 9.776, 5.499], [8.889, 7.585, 6.197], [9.073, 4.79, 8.8], [8.804, 0.086, 11.017], [5.406, 5.68, 9.014], [10.975, 8.74, 7.654], [11.017, 5.396, 5.804], [6.413, 8.05, 6.596], [7.162, 3.181, 7.902], [9.087, 2.733, 2.641], [4.26, 1.185, 6.973], [4.909, 2.627, 9.169], [4.058, 7.182, 7.336], [7.367, 5.609, 6.963], [6.22, 11.111, 0.34], [1.418, 6.55, 7.31], [0.312, 9.406, 3.222], [2.382, 5.329, 5.144], [8.016, 8.769, 10.327], [2.971, 9.037, 3.409], [6.917, 6.378, 4.533], [0.261, 3.126, 6.935], [7.083, 1.344, 9.754], [9.086, 3.725, 6.317], [10.835, 3.304, 4.365], [5.036, 4.529, 4.824]], "Si": [[5.38, 9.731, 0.456], [7.582, 7.81, 0.211], [7.432, 0.882, 0.005], [6.006, 5.25, 3.73], [0.213, 8.899, 1.715], [5.955, 5.35, 10.502], [1.968, 3.325, 1.393], [3.837, 1.695, 8.471], [7.456, 2.663, 2.577], [7.433, 6.906, 6.009], [3.615, 4.338, 5.553], [3.876, 5.831, 1.485], [1.312, 6.252, 8.898], [1.14, 2.043, 7.699], [0.419, 9.013, 4.761], [9.622, 8.992, 6.715], [9.92, 6.353, 1.367], [10.396, 3.662, 2.841], [3.108, 1.308, 5.825], [4.041, 5.799, 8.192], [10.338, 10.836, 11.129], [3.664, 10.022, 9.149], [0.3, 2.14, 10.54], [10.614, 3.851, 5.842], [1.127, 6.178, 5.771], [6.495, 2.794, 9.3], [8.2, 4.353, 7.507], [10.203, 4.675, 9.949], [4.89, 8.457, 6.857], [0.565, 9.033, 8.98], [3.063, 8.873, 1.818], [3.088, 9.843, 4.782]]}}, "structure_relaxed_by_dft": {"cubic_cell_side_angstrom": 11.264, "positions_angstrom": {"Ca": [[4.578, 1.043, 2.632], [7.245, 10.137, 8.864]], "O": [[0.828, 7.455, 4.852], [8.619, 10.002, 7.355], [6.266, 8.484, 0.991], [6.722, 3.905, 10.4], [9.95, 5.201, 2.539], [3.895, 4.58, 7.12], [0.376, 1.493, 9.002], [4.481, 9.358, 10.395], [2.555, 4.872, 1.55], [3.425, 7.39, 1.294], [11.213, 0.846, 0.185], [4.204, 10.025, 1.542], [2.503, 2.612, 8.309], [3.0, 2.308, 2.008], [2.838, 5.84, 9.273], [3.635, 0.341, 9.351], [9.931, 5.641, 11.176], [6.519, 1.68, 3.387], [3.422, 0.191, 4.629], [7.052, 6.38, 10.915], [0.432, 3.329, 1.967], [10.31, 9.748, 1.03], [2.154, 9.517, 8.786], [6.91, 4.226, 2.842], [4.895, 5.923, 2.73], [3.142, 2.804, 5.214], [1.657, 0.998, 6.53], [1.613, 2.896, 11.063], [10.982, 10.06, 9.828], [10.287, 9.512, 5.343], [10.267, 3.133, 10.47], [4.787, 9.63, 7.981], [1.67, 9.258, 1.061], [8.618, 7.319, 1.41], [4.712, 5.276, 0.224], [4.28, 9.113, 5.527], [11.207, 7.3, 1.582], [0.788, 7.551, 9.669], [7.298, 2.104, 0.988], [0.33, 5.008, 9.235], [1.656, 9.772, 5.485], [8.885, 7.568, 6.189], [9.045, 4.783, 8.78], [8.793, 0.092, 10.966], [5.412, 5.667, 9.003], [10.964, 8.706, 7.632], [10.997, 5.386, 5.782], [6.409, 8.048, 6.58], [7.144, 3.171, 7.881], [9.065, 2.731, 2.625], [4.238, 1.179, 6.966], [4.892, 2.631, 9.152], [4.058, 7.173, 7.335], [7.337, 5.61, 6.953], [6.221, 11.068, 0.329], [1.421, 6.526, 7.302], [0.306, 9.402, 3.211], [2.387, 5.333, 5.127], [8.007, 8.756, 10.332], [2.967, 9.012, 3.394], [6.915, 6.373, 4.515], [0.241, 3.123, 6.928], [7.053, 1.332, 9.728], [9.051, 3.737, 6.281], [10.824, 3.281, 4.353], [5.035, 4.526, 4.809]], "Si": [[5.374, 9.694, 0.456], [7.575, 7.788, 0.235], [7.42, 0.877, 11.262], [5.997, 5.254, 3.713], [0.21, 8.884, 1.708], [5.958, 5.333, 10.49], [1.968, 3.321, 1.377], [3.816, 1.694, 8.466], [7.435, 2.668, 2.568], [7.425, 6.903, 5.992], [3.617, 4.337, 5.541], [3.866, 5.826, 1.477], [1.312, 6.226, 8.89], [1.12, 2.036, 7.684], [0.409, 9.012, 4.753], [9.606, 8.976, 6.712], [9.91, 6.336, 1.377], [10.382, 3.645, 2.833], [3.094, 1.309, 5.808], [4.042, 5.784, 8.186], [10.32, 10.808, 11.1], [3.658, 10.001, 9.135], [0.29, 2.129, 10.524], [10.585, 3.843, 5.823], [1.128, 6.173, 5.758], [6.478, 2.788, 9.279], [8.173, 4.352, 7.484], [10.172, 4.66, 9.932], [4.885, 8.447, 6.845], [0.569, 9.003, 8.961], [3.051, 8.861, 1.8], [3.08, 9.827, 4.763]]}}, "run_times": ["melt and quench on the learned potential PET-MAD-S 1.6 (with VASP's single points, to correct its pressure), 6 runs (100 atoms): 4,207 to 7,826 s each on 4 vCPUs (AMD EPYC).", "r²SCAN+rVV10 relaxation in VASP, 6 runs (100 atoms): 208 to 312 s each on 16 vCPUs (AMD EPYC, Intel Xeon).", "r²SCAN response to a field in VASP, 4 runs (100 atoms): 765 to 1,646 s each on 16 vCPUs (AMD EPYC, Intel Xeon).", "r²SCAN+rVV10 force constants in VASP, 4 runs (100 atoms): 457 to 824 s each on 16 vCPUs (AMD EPYC, Intel Xeon).", "r²SCAN+rVV10 elastic constants in VASP, 6 runs (100 atoms): 604 to 782 s each on 16 vCPUs (AMD EPYC, Intel Xeon).", "HSE06 levels in VASP, 4 runs (100 atoms): 126 to 223 s each on 16 vCPUs (AMD EPYC).", "r²SCAN optical spectrum in VASP, 4 runs (100 atoms): 366 to 853 s each on 16 vCPUs (AMD EPYC, Intel Xeon).", "r²SCAN response to a field in VASP (again, by damped steps, as the Born charges had missed their sum rule), 2 runs (100 atoms): 2,355 to 2,862 s each on 16 vCPUs (AMD EPYC)."]}